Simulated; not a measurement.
{"property": "capture of carriers at a defect's level", "host": "4H-SiC", "formula": "SiC", "space_group": "P6_3mc", "defect": "Pd on a site of Si", "symbol": "Pd_Si", "level": "(0/-1)", "lies_on": "the hexagonal site of Si", "series": ["Capture at the levels of Pd_Si in 4H-SiC", "Capture at the (0/-1) level of Pd_Si in 4H-SiC, alone and with a neighbouring defect", "Capture at the (0/-1) level of defects on a site of Si in 4H-SiC", "Capture at the (0/-1) level of Pd on a group-IV site, in several hosts"], "method": "Every value is calculated by DFT, and not measured, in our plane-wave PAW DFT code. Each is under its method's name: the screened hybrid HSE06; DD-r²SCAN, which is r²SCAN with a share of 1/ε∞ = 0.151 of unscreened exact exchange; the middle-range hybrid HISS; or plain r²SCAN, whose gap is too narrow. The cell has 160 sites, on r²SCAN's lattice, with a shifted 2×2×2 k-mesh and smooth cutoffs centred on 390 eV (HSE06, DD-r²SCAN, HISS and r²SCAN). Each charge's start came from a search of many sites, shapes and spins in r²SCAN and HSE06. HSE06 relaxed those starts. To find two states that a downhill path joins, one charge's structure is then given the other charge and relaxed. Each method relaxed both states at those spins, and followed each along the line through the minima, with closed shells kept unpolarised. Lower electronic states were searched for at both minima's structures, and not at the other points. The points take a looser SCF tolerance than the default, which moved a test's energy by under 0.2 meV. Where the carrier leaves its orbital on the defect, the difference of the two curves is extended as a straight line. Levels have Kumagai and Oba's correction (Phys. Rev. B 89, 195205), and count from that method's own band edges. The ions beyond the cell are added, as a second vibration that a point charge displaces, to the relaxation energies, Huang–Rhys factors, light, barriers and cross-sections. Cross-sections follow Alkauskas, Yan and Van de Walle (Phys. Rev. B 90, 075202), on each method's anharmonic curves. All take HSE06's electron–phonon coupling with the bands within 26 meV of the edge, uncorrected for the cell's charge, and a point charge's Sommerfeld factor at HSE06's harmonic mean mass. That analysis is by our own code. There is no spin–orbit coupling, dispersion term, vibrational entropy or narrowing of the gap by vibrations.", "lab_check": {"result": "This kind missed most of the marks that were set before it was compared with measurements. Only its levels passed. The figures are HSE06's, mostly for Si, Ge and GaN, and no gate oxide or silicon nitride was checked.", "levels": "Passed in HSE06 and DD-r²SCAN, and missed in the other two. 55 of 57 were found, and missed by 0.13 eV on average (10% of the gap), and by up to 0.67. DD-r²SCAN's missed by 0.13, HISS's by 0.18 and r²SCAN's by 0.28. Differences within a host missed by 0.14 eV, which is 90% of their mean size, though those over 0.2 eV had the right sign in 93% of pairs. The only three in oxides (Ga₂O₃ and ZnO) were all about 0.4 eV too shallow (34 to 71% of their depth). HSE06's gaps of GaN and AlN are 8% too narrow, and the other hybrids' 5 to 16% too wide. Oxides' gaps may be further off.", "relaxation_energies": "Missed. 20 were too large by 0.17 eV on average (53% of the measured mean), as an offset and not a factor, and the other hybrids' were larger still. In GaN about 0.07 eV of that comes from how the measured ones are defined. Changes within a host were good to 28%, and those over 0.1 eV had the right sign in 96% of pairs. Ten phonon energies were 37% too low, largely as they leave out the ions beyond the cell.", "light": "Missed. All 16 energies were too low, by 0.45 eV on average (17%; DD-r²SCAN's missed by 12% and HISS's by 11%) and by up to 1.3 in ZnO, though changes over 0.2 eV within a host all had the right sign. Ten widths in GaN were within 11% on average, but their order was unreliable.", "cross_sections": "Missed badly. 30 of 44 got a value. The 16 that release under three times their relaxation energy were off by a median factor of 10, and by up to 10⁵. The other 14 were off by a median factor of about 6,000, and by up to 10¹⁰ or more, nearly all too low, as were all 7 at attractive centres.", "barriers": "Missed. The cross-sections' own had a value for only 11, which missed by 0.02 eV on average, or as much as their size. Of the 16 classical barriers on the curves, 8 were under 0.1 eV, and the rest were 0.12 to 2.3 eV. So a high barrier or a small cross-section here doesn't show that the real capture is slow."}, "known_error": "A random sample, of 69 levels of 25 defects, was repeated in HSE06 in a cell about twice as large, at one k-point. In gaps over 2 eV the levels moved by 0.3% of the gap on average, the relaxation energies by 1.5% of their mean and the barriers by 5% of theirs. In narrower gaps those were 1.3%, 7% and 27%, the last mostly in a few cases. Cross-sections typically moved under twofold, but at worst by over 10⁵ (in Ge). By the later, fuller set of those repeats, about one in nine distances between the minima, and one in seven Huang–Rhys factors, moved by 10% or more. Searching 26 crossings in all coordinates changed their barriers by about 20% of their mean, and lowered 5 by over 0.1 eV. In a small cell, VASP's HSE06 repeated 172 sums of the two relaxation energies to 0.3% of their mean in the wider gaps, and to 0.5% in the narrower. In one more it ended in another electronic state, and was 55% higher. A barrier that rests on an extended curve is rough. Searching 47 defects again, with three times the random moves, found a state that was over 0.1 eV lower at 5 of their 154 stable charges (3%), all in oxides.", "definitions": "Q is the mass-weighted distance along the straight line from the higher charge's minimum (x = 0) to the lower's (x = 1). A charge's relaxation energy is its energy at the other's structure above its own minimum. Its phonon energy is from the cell's curvature along Q about that minimum, and its Huang–Rhys factor counts the phonons in its relaxation. A barrier on the curves is the least classical energy at which the two states meet, with the carrier at its band's edge. Tunnelling or a crossing off the line can make a real activation energy far lower, and a repulsive centre's field adds to it. Marcus's is (released − λ)²/4λ, for the mean relaxation energy λ, where the two are within twofold. A capture is inverted if it releases more than the final charge's relaxation energy. Light's energies are vertical ones, between the level and that band's edge. They're given where they lie in the gap and both charges keep the carrier on the defect, and don't show that it glows. A width is at half height, for a Gaussian. It takes one vibration along the line for all those in the cell, and so is narrower than they would give wherever soft and stiff ones both take part. A cross-section is for direct capture by many phonons alone, into one final structure, and is the coefficient over √(3kT/m), with the density-of-states mass. It leaves out capture through excited or hydrogen-like states, other vibrations, Auger capture and light, so a real one can be far larger. The carrier is taken to be in its band, though many oxides trap holes by themselves. A host's atom between the sites, with an empty site beside it, has sometimes just swung aside by about 1 Å, with its bonds whole. A small v is a vacancy.", "band_gap_eV": {"HSE06": 3.14, "DD-r²SCAN": 3.5, "HISS": 3.68, "r²SCAN": 2.61}, "level_above_valence_band_eV": {"HSE06": 1.5, "DD-r²SCAN": 1.61, "HISS": 1.69, "r²SCAN": 1.22}, "distance_between_the_minima_u½Å": {"HSE06": 0.66, "DD-r²SCAN": 0.65, "HISS": 0.67, "r²SCAN": 0.61}, "longest_move_of_an_atom_Å": {"HSE06": 0.08, "DD-r²SCAN": 0.08, "HISS": 0.09, "r²SCAN": 0.07}, "part_of_each_relaxation_energy_from_ions_beyond_the_cell_eV": 0.09, "states": [{"charge": 0, "net_spin_μB": 2, "structure_in_HSE06": "One Pd lies on a 4-fold site of Si, with 4 C at 2.02 to 2.10 Å.", "relaxation_energy_eV": {"HSE06": 0.28, "DD-r²SCAN": 0.28, "HISS": 0.3, "r²SCAN": 0.24}, "phonon_energy_meV": {"HSE06": 60, "DD-r²SCAN": 61, "HISS": 63, "r²SCAN": 59}, "Huang_Rhys_factor": {"HSE06": 3.9, "DD-r²SCAN": 3.8, "HISS": 4.2, "r²SCAN": 3.4}}, {"charge": -1, "net_spin_μB": 3, "structure_in_HSE06": "One Pd lies on a 4-fold site of Si, with 4 C at 2.08 to 2.09 Å.", "relaxation_energy_eV": {"HSE06": 0.29, "DD-r²SCAN": 0.29, "HISS": 0.32, "r²SCAN": 0.26}, "phonon_energy_meV": {"HSE06": 63, "DD-r²SCAN": 64, "HISS": 66, "r²SCAN": 63}, "Huang_Rhys_factor": {"HSE06": 4.0, "DD-r²SCAN": 3.9, "HISS": 4.3, "r²SCAN": 3.5}}], "electron_capture": {"reaction": "Pd_Si(0) + e⁻ → Pd_Si(-1)", "centre": "neutral", "energy_released_eV": {"HSE06": 1.64, "DD-r²SCAN": 1.89, "HISS": 1.99, "r²SCAN": 1.39}, "Marcus's_barrier_eV": {"HSE06": 1.62, "DD-r²SCAN": 2.25, "HISS": 2.26, "r²SCAN": 1.27}, "emitted_light_eV": {"HSE06": 1.35, "DD-r²SCAN": 1.6, "HISS": 1.67, "r²SCAN": 1.12}, "its_width_at_0_K_eV": {"HSE06": 0.36, "DD-r²SCAN": 0.37, "HISS": 0.38, "r²SCAN": 0.35}, "absorbed_light_that_frees_the_carrier_eV": {"HSE06": 1.92, "DD-r²SCAN": 2.17, "HISS": 2.3, "r²SCAN": 1.63}, "doubts_on_the_cross_section": "In HSE06 the capture releases over three times its relaxation energy, where one vibration gives far too little, and other routes usually take over.", "direct_multiphonon_cross_section_at_300_K_cm²": {"HSE06": 1.2e-22, "DD-r²SCAN": 1.3e-24, "HISS": "under 1e-24", "r²SCAN": 3.8e-21}, "in_HSE06": {"coupling_eV_per_u½Å": 0.026, "coupling_taken_at": "Pd_Si(-1)", "Sommerfeld_factor_at_300_K": 1.0, "coefficient_at_300_K_cm³_per_s": 2.4e-15, "cross_section_cm²": {"150 K": 8.2e-23, "450 K": 3.2e-22}, "its_activation_energy_near_300_K_eV": 0.04}}, "hole_capture": {"reaction": "Pd_Si(-1) + h⁺ → Pd_Si(0)", "centre": "attractive", "energy_released_eV": {"HSE06": 1.5, "DD-r²SCAN": 1.61, "HISS": 1.69, "r²SCAN": 1.22}, "barrier_rests_on_an_extended_curve_in": "HSE06, DD-r²SCAN, HISS and r²SCAN", "Marcus's_barrier_eV": {"HSE06": 1.3, "DD-r²SCAN": 1.55, "HISS": 1.52, "r²SCAN": 0.92}, "emitted_light_eV": {"HSE06": 1.22, "DD-r²SCAN": 1.34, "HISS": 1.38, "r²SCAN": 0.98}, "its_width_at_0_K_eV": {"HSE06": 0.34, "DD-r²SCAN": 0.35, "HISS": 0.36, "r²SCAN": 0.32}, "absorbed_light_that_frees_the_carrier_eV": {"HSE06": 1.79, "DD-r²SCAN": 1.91, "HISS": 2.01, "r²SCAN": 1.48}, "doubts_on_the_cross_section": "In HSE06 the capture releases over three times its relaxation energy, where one vibration gives far too little, and other routes usually take over. An attractive centre often captures much faster through its hydrogen-like states.", "direct_multiphonon_cross_section_at_300_K_cm²": {"HSE06": 3e-20, "DD-r²SCAN": 4.2e-21, "HISS": 3.6e-21, "r²SCAN": 1.1e-18}, "its_range_among_the_hybrids_in_decades": 0.9, "in_HSE06": {"coupling_eV_per_u½Å": 0.039, "coupling_taken_at": "Pd_Si(0)", "Sommerfeld_factor_at_300_K": 13.0, "coefficient_at_300_K_cm³_per_s": 2.7e-13, "cross_section_cm²": {"150 K": 3.6e-20, "450 K": 4.9e-20}, "its_activation_energy_near_300_K_eV": 0.01}}, "agreement_between_methods": {"the_level_lies": {"in the gap's lower half": "HSE06, DD-r²SCAN, HISS and r²SCAN"}, "the_lower_barrier_on_the_curves_is": {"the electron's": "HSE06 and r²SCAN", "the hole's": "DD-r²SCAN and HISS"}, "the_electron's_capture_is": {"inverted": "HSE06, DD-r²SCAN, HISS and r²SCAN"}, "the_hole's_capture_is": {"inverted": "HSE06, DD-r²SCAN, HISS and r²SCAN"}, "range_of_λ_among_the_hybrids_as_percent_of_its_mean": 10}, "atoms_in_HSE06": {"orbital_that_takes_the_carrier": "By Löwdin's projections at x = 0.5 and one k-point, which can make like atoms differ, it has 31% on C1 (mostly p), 27% on Pd1 (mostly d), 8% on C2 (mostly p) and 7% on C3 (mostly p), and 4% on the half of the atoms that is furthest from the defect.", "bonds_and_near_distances_that_change_most_Å_from_0_to_-1": ["C1–Pd1 2.019 → 2.079", "Si3–C1 1.885 → 1.835", "Si4–C1 1.885 → 1.836", "Si1–C2 1.878 → 1.835", "C3–Si2 1.878 → 1.836", "Si5–C1 1.870 → 1.840"], "columns": "atom | place at x = 0, in Å from the defect's middle | move to x = 1, in Å | moments at x = 0 and 1, in μB | Bader charges likewise", "nearest_atoms": ["Pd1 | 0.00 0.00 0.00 | 0.00 0.02 0.00 | 0.61 1.03 | 0.37 0.32", "C1 | 0.00 1.90 -0.69 | 0.00 0.08 0.00 | 0.04 0.24 | -2.16 -2.42", "C2 | 1.70 -0.92 -0.69 | -0.01 -0.04 0.00 | 0.21 0.24 | -2.31 -2.42", "C3 | -1.71 -0.92 -0.69 | 0.00 -0.04 0.00 | 0.21 0.24 | -2.32 -2.42", "C4 | 0.00 0.02 2.10 | 0.00 0.00 0.00 | 0.25 0.23 | -2.37 -2.42", "Si1 | 1.55 -2.65 0.02 | 0.00 0.00 -0.01 | 0.02 0.05 | 2.84 2.86", "Si2 | -1.55 -2.65 0.02 | 0.00 0.00 -0.01 | 0.02 0.04 | 2.84 2.86", "Si3 | -1.56 2.68 0.02 | 0.02 0.01 -0.01 | 0.01 0.05 | 2.85 2.86", "Si4 | 1.56 2.68 0.02 | -0.02 0.01 -0.01 | 0.01 0.04 | 2.85 2.86", "Si5 | 0.00 1.79 -2.55 | 0.00 0.02 0.03 | 0.02 0.04 | 2.87 2.87"]}, "curves_in_HSE06": {"columns": "x | Q in u½Å | the cell's energy in eV above its own minimum, of Pd_Si(0) | of Pd_Si(-1). Brackets mark a point that the curve leaves out, as one charge's electrons are changing their state there or before it, and a dash one that wasn't obtained.", "points": ["-3.77 | -2.49 | 2.599 | 4.355", "-2.76 | -1.82 | 1.399 | 2.754", "-1.80 | -1.19 | 0.598 | 1.551", "-0.87 | -0.57 | 0.139 | 0.699", "0.00 | 0.00 | 0.000 | 0.203", "0.25 | 0.16 | 0.012 | 0.115", "0.50 | 0.33 | 0.047 | 0.051", "0.75 | 0.49 | 0.105 | 0.013", "1.00 | 0.66 | 0.187 | 0.000", "1.83 | 1.20 | (0.490) | 0.142", "2.69 | 1.78 | – | 0.605", "3.56 | 2.35 | – | 1.405", "4.46 | 2.95 | – | 2.606"]}, "host_crystal": {"primitive_cell_Å": ["3.0779 0.0000 0.0000", "-1.5390 2.6655 0.0000", "0.0000 0.0000 10.0772"], "supercell_matrix": [[0, 4, 0], [2, -1, -1], [-5, -2, 0]], "nearest_image_Å": 12.3, "means_over_directions_in_r²SCAN": {"optical_permittivity": 6.64, "static_permittivity": 10.0, "mean_longitudinal_optical_phonon_meV": 121}, "masses_of_one_band_and_valley_in_HSE06": {"electron": {"density_of_states": 0.35, "harmonic_mean": 0.34}, "hole": {"density_of_states": 1.6, "harmonic_mean": 0.68}}}, "run_times": ["HSE06 relaxation and search for lower electronic states in our DFT code, 3 runs (160 atoms): 20 to 35 s each on one H200.", "HSE06 in our DFT code: both charges' relaxations, the points of both curves, and the searches for lower electronic states (160 atoms): 189 s on one H200.", "HSE06 relaxation of the perfect supercell, and band edges in the primitive cell, in our DFT code (160 atoms): 12 s on one H200.", "HSE06 electron–phonon couplings with the band edges in our DFT code (160 atoms): 115 s on one H200.", "DD-r²SCAN in our DFT code: both charges' relaxations, the points of both curves, and the searches for lower electronic states (160 atoms): 236 s on one H200.", "DD-r²SCAN relaxation of the perfect supercell, and band edges in the primitive cell, in our DFT code (160 atoms): 15 s on one H100.", "HISS in our DFT code: both charges' relaxations, the points of both curves, and the searches for lower electronic states (160 atoms): 258 s on one H200.", "HISS relaxation of the perfect supercell, and band edges in the primitive cell, in our DFT code (160 atoms): 33 s on one H200.", "r²SCAN in our DFT code: both charges' relaxations, the points of both curves, and the searches for lower electronic states (160 atoms): 623 s on 32 vCPUs (AMD EPYC).", "r²SCAN relaxation of the perfect supercell, and band edges in the primitive cell, in our DFT code (160 atoms): 17 s on 32 vCPUs (AMD EPYC)."]}